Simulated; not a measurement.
{"formula": "SrAgTeF", "space_group": "P4/nmm", "property": "large polarons", "method": {"name": "r²SCAN, by Fröhlich's model and Feynman's solution of it, from the band masses, the Born charges and the vibrations at Γ", "program": "dft", "known_error": "In our tests on six simple semiconductors and halides, the electrons' coupling lay within 20% of the value that follows from measurements in five (listed by Devreese, arXiv:cond-mat/0004497) and was half of it in CuCl (whose measured phonon we took from memory), and holes, edges of d or f bands and compounds of Pb, Bi or Po weren't tested."}, "notes": ["Spin–orbit coupling is left out. Where the edge is made of the p, d or f levels of Te, it can change a mass severalfold, and the other values change with the mass.", "Masses are in electron masses, at the polar phonons' energy from each band edge, and α is the Fröhlich coupling. The model leaves out short-range forces, which can trap a carrier whatever its α.", "The remaining notes are on the crystal's structure and ground state.", "r²SCAN puts Cu's and Ag's filled d levels too high, so such a compound's gap is typically 0.6 to 1.1 eV too narrow, and can close.", "With spin–orbit coupling a gap in r²SCAN is usually too narrow, so it needn't be nearer the real one than the gap without."], "values": {"electron_frohlich_coupling": 1.25, "electron_polaron_binding_meV": 32, "electron_polaron_mass_m_e": 0.32, "hole_frohlich_coupling": null, "hole_polaron_binding_meV": null, "hole_polaron_mass_m_e": null, "mean_longitudinal_polar_phonon_meV": 25}, "structure": {"origin_choice": 2, "cell": {"a": 4.333, "c": 9.692}, "sites": [["Ag", "2a", 0.75, 0.25, 0], ["Sr", "2c", 0.25, 0.25, 0.3656], ["Te", "2c", 0.25, 0.25, 0.8013], ["F", "2b", 0.75, 0.25, 0.5]], "relaxed_in": "r²SCAN", "starting_structure": "a calculated one from the Materials Project"}, "ground_state": {"method": "r²SCAN", "program": "dft", "energy_above_hull_meV_per_atom": 0, "magnetic_order": "none"}, "notes_on_the_results": {"notes": ["ε∞ is 5.67 and ε₀ is 13.4, and 1/ε∞ − 1/ε₀, as a mean over directions, is 0.102. The longitudinal polar modes that screen most lie between 14 and 40 meV.", "Electrons, at Γ: the conductivity mass is 0.26, and α uses ⟨√m⟩² = 0.26. Summed over the polar modes, α is 1.25, and with a mean phonon of 25 meV the length √(ħ/2mω) is 24.1 Å. The polaron is bound by 32.1 meV, and its mass is 0.32.", "Holes, at Γ: their bands are flat in some direction, so they have no mass, and the model doesn't apply."]}, "run_times": {"this_property": ["r²SCAN DFPT Γ-point phonons, permittivity and Born charges with their ground state (8 atoms, 100 k-points, 400-point k-mesh for the field's response in a reduced basis): 1.7 min on 16 vCPUs (AMD EPYC).", "r²SCAN single point with band energies (8 atoms, 64 k-points, bands at 49 k-points): 15 s on 4 vCPUs (Intel Xeon).", "Together these used 28 vCPU-minutes."]}}